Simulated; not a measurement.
{"formula": "BaAg2SnS4", "space_group": "I222", "property": "relaxed structure and ground state", "method": {"name": "optB86b-vdW", "program": "VASP 6.6.1", "in_general": "The crystal is relaxed with density functional theory in VASP, a plane-wave PAW code, using optB86b-vdW, a nonlocal van der Waals functional, with spin. DFT starts from a learned potential's guess (PET-MAD or PET-OMat) where that lies near the starting structure, and from the starting structure too where the guess goes far. A few collinear magnetic orders are tried wherever a moment survives, and the relaxation keeps the starting symmetry unless such an order lowers it. All this is at 0 K, for perfectly ordered crystals, without zero-point energy, spin–orbit coupling or a Hubbard U. VASP gives the energies, forces and stresses, and our own optimiser moves the atoms and the cell, with the stress corrected for the finite cutoff."}, "values": {"volume_Å3_per_atom": 24.8, "density_g_per_cm3": 5.02, "formation_energy_eV_per_atom": -0.822, "band_gap_eV": 0.28, "least_direct_gap_eV": 0.79, "magnetic_order": "none"}, "structure": {"cell": {"a": 6.847, "b": 7.178, "c": 8.073}, "sites": [["Ag", "4i", 0, 0, 0.3125], ["Ba", "2b", 0.5, 0, 0], ["Sn", "2d", 0, 0.5, 0], ["S", "8k", 0.2044, 0.3046, 0.1728]], "relaxed_in": "optB86b-vdW", "starting_structure": "a measured one from the Crystallography Open Database", "before_relaxation": {"space_group": "I222", "cell": {"a": 6.854, "b": 7.127, "c": 8.117}, "sites": [["Ag", "4i", 0, 0, 0.2959], ["Ba", "2b", 0.5, 0, 0], ["Sn", "2d", 0, 0.5, 0], ["S", "8k", 0.2016, 0.3057, 0.1681]]}}, "measured": ["Measured at an unlisted temperature: a = 6.854 Å, b = 7.127 Å and c = 8.117 Å (Teske and Vetter, Zeitschrift für anorganische und allgemeine Chemie 427, 200, 1976; COD 1509717). The relaxed volume is 0.1% larger. In the measured cell, the relaxed fractional coordinates put every atom within 0.14 Å of its measured place."], "notes_on_the_results": {"notes": ["Relaxed BaAg₂SnS₄: space group I222, 8 atoms in the primitive cell, 24.80 Å³ per atom, 5.02 g/cm³", "Neighbours: Ag has 4 S (2 at 2.46 and 2 at 2.83 Å, the nearest two 174° apart) and 1 Ag at 3.03 Å [AgS₄, with angles of 89, 93, 133 and 174°]. Ba has 8 S (4 at 3.29 and 4 at 3.30 Å) [BaS₈ triangular dodecahedron]. Sn has 4 S at 2.42 Å [SnS₄ tetrahedron]. S has 1 Sn at 2.42 Å, 2 Ag at 2.46 and 2.83 Å and 2 Ba at 3.29 and 3.30 Å. The shortest Ag–Sn distance is 3.74 Å and Ag–Ba 3.89 Å.", "DFT ends in this structure both from the starting structure and from a learned potential's guess.", "Formation energy: −0.822 eV per atom, from fcc Ag (space group Fm-3m), bcc Ba (space group Im-3m), white Sn (space group I4_1/amd; optB86b-vdW puts this form 23 meV per atom lower than grey Sn) and orthorhombic S₈ (space group Fddd).", "Magnetism: no moments survive from a start with parallel spins.", "Band gap (optB86b-vdW): 0.28 eV, indirect, from the zone-boundary point k = (0, 0, 1) to Γ. The least direct gap is 0.79 eV, at the zone-boundary point k = (0, 0, 1). Here k is in the reciprocal axes of the conventional cell."]}, "run_times": {"this_calculation": ["VASP, optB86b-vdW single point, 5 runs (8 atoms): from 43 s (3×3×3 k-mesh, spin-polarised, light settings) to 79 s (128 k-points) on 16 vCPUs (AMD EPYC), summing to 5.3 min.", "The learned potential PET-OMat, finite-difference Hessian to precondition DFT's relaxation, 2 runs (8 atoms): 10 to 12 s each on 4 vCPUs (Intel Xeon).", "VASP, optB86b-vdW relaxation, 2 runs (8 atoms): 2.4 min (3×3×3 k-mesh, 6 steps) and 2.9 min (4×4×4 k-mesh, 3 steps) on 16 vCPUs (AMD EPYC).", "VASP, optB86b-vdW single point with band energies (8 atoms, 108 k-points, bands at 110 k-points): 2.5 min on 16 vCPUs (AMD EPYC).", "Together these used 3.5 vCPU-hours."]}}